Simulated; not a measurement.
{"step": "cyclo[C(CH2CH3)CHCH(O)CHCH]* → cyclo[C(CHCH3)CHCH(O)CHCH]* + H*", "face": "Ru(10-11)", "about": "Part of a network of reactions for the thermal atomic layer deposition of Ru on itself. The slab was cut from the crystal at rev-vdW-DF2's lattice (a = 2.711, c = 4.276 Å), and is 6.5 Å thick, with its lowest 50% of atoms held. In rev-vdW-DF2 its surface energy is 10% above that of the lowest face that was tried, (0001). In rev-vdW-DF2's tests of this slab with Cl, CO and an adatom, a finer k-mesh than the energies' moved an energy of adsorption by up to 0.02 eV (1.0%), a wider cell (where the site was the same) by 0.008 eV (0.4%), and more held layers by 0.09 eV (4.8%), where the percentages are of those energies' mean size.", "method": "Plane-wave PAW DFT in our DFT code. rev-vdW-DF2 made the structures and vibrations, from starts that learned potentials proposed, and r²SCAN+rVV10, optB88-vdW and RPBE are single points on those structures. optB88-vdW is close kin to rev-vdW-DF2, so their agreement shows little, and RPBE has no dispersion, so it binds large fragments too weakly. A star marks what is adsorbed. Each fragment is alone in its cell on a clean face, where a film that grows is crowded and rough. Energies are electronic, with no zero-point energy unless they say so. The slab is Ru56, with its lowest 28 atoms held, in a cell of 0.93 nm² by 25 Å, with a dipole correction. Its k-mesh is 2×2 shifted for structures and 3×3 for energies, which are extrapolated from a Gaussian smearing of 0.2 eV. Each energy had a search for lower electronic states. rev-vdW-DF2's also tested for a magnet, and the other methods have spin only where it found one. Wavenumbers are with the slab held still, so by the reduced mass the stretch of a bond to one of its atoms is too low, by up to about half where that atom is much the lighter. Reactants and products are each at their lowest found, and apart, from runs that aren't among those timed here. Atoms count as bonded within 1.22 times the sum of their covalent radii plus 0.1 Å, and hollows of different stacking aren't told apart.", "search": "The learned potential PET-MAD began 18 scans and 40 guesses with the bonds half made, and refined the lowest, which it also tried at 24 other places. Another learned potential climbed from 32 copies of the lowest tops. DFT tried 3 of the lowest paths, and a lower one may exist. Moves between sites and conformers are taken to be faster than the step. One calculator jumped between all these structures, which is the likely cause of any warning on its trajectory's energy.", "known_errors": ["Against 15 barriers of small molecules on Ru, Rh, Ir and NiAl, derived from measurements (three are those of functionals that match molecular beams, one of them RPBE), the mean absolute error was 0.41 eV (46% of the mean size) in rev-vdW-DF2, 0.50 (55%) in r²SCAN+rVV10, 0.35 (39%) in optB88-vdW and 0.16 (18%) in RPBE. On average rev-vdW-DF2 put the 7 from the gas 0.56 eV (77%) too low, the 5 splittings on the surface 0.29 eV (31%) too low and the 3 recombinations 0.28 eV (22%) too high. In rev-vdW-DF2, 29 differences between them of over 0.2 eV (0.87 on average) were 58% off, and 86% had the right sign. So rev-vdW-DF2 missed our pass mark (0.2 eV and 25%, with differences under 50% off and 85% right in sign). RPBE met it. Trends between faces are barely tested. No measured case had a halogen, a precursor or a large ligand, or was on Mo or a silicide.", "A random 162 steps were searched again on PET-MAD alone, about three times as hard and from another seed. In rev-vdW-DF2 its top was over 0.1 eV lower (about 14% of a typical barrier) in 24, and that much higher in 11. Only 10 of the lower ones were converged saddles that lead to the products, and those were at most 0.5 eV lower.", "As a test of the program alone, VASP made r²SCAN+rVV10 single points on the same structures for 1099 steps of smaller fragments without spin. Its barriers differed from our DFT code's by a mean 0.004 eV (0.6% of their mean size), and by at most 0.03."], "outcome": "The top is a saddle that was converged on DFT's forces, with a negative curvature along its mode. DFT relaxations from its two sides gave the structures before and after it. Those could stop at 0.05 eV/Å, so either may be a shelf and no true minimum.", "top_above_the_reactants_eV": {"rev-vdW-DF2": 0.08, "r²SCAN+rVV10": 0.01, "optB88-vdW": 0.2, "RPBE": 0.25, "range": "0.24 eV, 178% of their mean size (0.19 eV without RPBE)"}, "reaction_energy_eV": {"rev-vdW-DF2": -0.6, "r²SCAN+rVV10": -0.75, "optB88-vdW": -0.47, "RPBE": -0.37, "range": "0.38 eV, 69% of their mean size (0.28 eV without RPBE)", "signs": "agree"}, "rates": {"about": "By transition-state theory, at kT/h over the highest in free energy of the top and the two sides, with no tunnelling, diffusion or count of equivalent paths. Where two fragments meet, a constant is per site, and is to be multiplied by both coverages. The adsorbate's atoms vibrate harmonically on a rigid slab, with imaginary modes and those under 50 cm⁻¹ raised to that, which understates the entropy of what is loosely bound.", "°C": [200, 300, 400], "forward": {"rev-vdW-DF2_zero_point_change_to_the_top_eV": -0.13, "rev-vdW-DF2_prefactor_over_the_top_at_300_°C_per_s": "2.6e+12", "log10_rate_constant_per_s": {"rev-vdW-DF2": [12.8, 12.8, 12.8], "r²SCAN+rVV10": [13.0, 13.1, 13.1], "optB88-vdW": [11.5, 11.7, 11.9], "RPBE": [11.1, 11.3, 11.5], "range": [1.9, 1.8, 1.6], "range_without_RPBE": [1.5, 1.4, 1.2]}}, "backward": {"rev-vdW-DF2_zero_point_change_to_the_top_eV": 0.01, "rev-vdW-DF2_prefactor_over_the_top_at_300_°C_per_s": "8.2e+12", "log10_rate_constant_per_s": {"rev-vdW-DF2": [5.5, 6.8, 7.8], "r²SCAN+rVV10": [4.1, 5.8, 7.0], "optB88-vdW": [5.6, 6.9, 7.8], "RPBE": [6.2, 7.4, 8.3], "range": [2.1, 1.6, 1.3], "range_without_RPBE": [1.5, 1.1, 0.8]}}}, "in_rev-vdW-DF2": {"apart": {"cyclo[C(CH2CH3)CHCH(O)CHCH]*": "C to 1 Ru (×4); O to 2 Ru", "cyclo[C(CHCH3)CHCH(O)CHCH]*": "C to 2 Ru; C to 1 Ru (×4); O to 2 Ru", "H*": "H to 3 Ru"}, "along_the_path": {"before": {"eV_against_the_top_on_the_structures_mesh": -0.03, "parting_C5–H7_Å": 1.23, "bonded": "C to 1 Ru (×5); H to 1 Ru; O to 2 Ru"}, "top": {"eV_against_the_top_on_the_structures_mesh": 0.0, "parting_C5–H7_Å": 1.42, "bonded": "C to 1 Ru (×5); H to 1 Ru; O to 2 Ru"}, "after": {"eV_against_the_top_on_the_structures_mesh": -0.37, "parting_C5–H7_Å": 2.53, "bonded": "C to 1 Ru (×5); H to 3 Ru; O to 2 Ru"}}, "at_the_top": {"bonds_to_the_slab_Å": {"C5–Ru(s)": [2.31], "H7–Ru(s)": [1.74], "C8–Ru(s)": [2.18], "C9–Ru(s)": [2.21], "C11–Ru(s)": [2.22], "O15–Ru(s)": [2.04, 2.14], "C16–Ru(s)": [2.17]}, "own_bonds_Å": {"C1–C5": 1.51, "C5–C8": 1.45, "C8–C9": 1.48, "C9–C11": 1.44, "C11–C13": 1.51, "C13–O15": 1.44, "C8–C16": 1.49, "C13–C16": 1.54}, "bader_charge_e": -0.95, "bader_charges_e": {"C1": 0.03, "C5": -0.06, "C8": -0.1, "C9": -0.15, "C11": -0.16, "C13": 0.48, "O15": -0.98, "C16": -0.14}, "work_function_eV": {"clean": 5.2, "with_it": 3.98}, "d_band_centre_of_the_bonded_atoms_when_clean_eV": -1.38, "largest_move_of_a_slab_atom_Å": 0.15, "wavenumbers_cm-1": "638i 83 106 157 187 236 246 315 335 355 395 415 446 471 550 602 626 668 700 798 810 857 900 910 946 962 982 1017 1034 1038 1111 1145 1172 1226 1244 1256 1284 1313 1357 1383 1402 1428 1674 2820 2832 2936 2951 2979 3006 3016 3056", "structure_Å": "C1 0.00 0.00 2.96; H2 -0.51 0.79 2.36; H3 1.07 0.25 2.98; H4 -0.40 0.06 3.98; C5 -0.24 -1.38 2.39; H6 0.29 -2.18 2.94; H7 0.73 -1.43 1.34; C8 -1.58 -1.76 1.98; C9 -1.99 -3.17 1.88; H10 -1.35 -3.99 2.26; C11 -3.43 -3.24 1.90; H12 -3.95 -4.12 2.29; C13 -3.96 -1.86 2.25; H14 -4.19 -1.78 3.33; O15 -5.21 -1.65 1.58; C16 -2.80 -0.91 1.89; H17 -2.78 0.03 2.46; Ru(s) -0.46 -1.71 0.11; Ru(s) -2.74 -3.18 -0.21; Ru(s) -5.43 -0.31 0.06; Ru(s) -5.45 -3.15 0.07; Ru(s) -2.78 -0.40 -0.22"}}, "run_times": ["a search for a fragment's poses with the learned potential PET-MAD (73 atoms): 650 s on 16 vCPUs (AMD EPYC).", "a search for a step's saddles with the learned potential PET-MAD (73 atoms): 753 s on 16 vCPUs (Intel Xeon).", "rev-vdW-DF2 search for a saddle and its ends in our DFT code, with the learned potential PET-MAD choosing the steps (73 atoms): 528 s on 16 vCPUs (AMD EPYC).", "rev-vdW-DF2 relaxation of a slab in our DFT code (56 atoms): 27 s on 16 vCPUs (AMD EPYC).", "rev-vdW-DF2 single point on a slab in our DFT code, with a search for lower electronic states, 3 runs (56 to 73 atoms): 19 to 423 s each on 16 vCPUs (AMD EPYC, Intel Xeon).", "r²SCAN+rVV10 single point on a slab in our DFT code, with a search for lower electronic states, 2 runs (56 to 73 atoms): 107 to 320 s each on 16 vCPUs (AMD EPYC).", "optB88-vdW single point on a slab in our DFT code, with a search for lower electronic states, 2 runs (56 to 73 atoms): 62 to 68 s each on 16 vCPUs (Intel Xeon).", "RPBE single point on a slab in our DFT code, with a search for lower electronic states, 2 runs (56 to 73 atoms): 29 to 119 s each on 16 vCPUs (AMD EPYC, Intel Xeon).", "searches for saddles and their ends with a learned potential, and not DFT (73 atoms): 26 s on one shared H100.", "rev-vdW-DF2 force constants of an adsorbate by finite differences in our DFT code, 3 runs (73 atoms): 433 to 956 s each on 16 vCPUs (AMD EPYC, Intel Xeon)."]}